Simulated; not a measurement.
{"formula": "K3Pt2O4", "space_group": "Cmcm", "property": "band gap", "method": {"name": "HSE06, without phonons or spin–orbit coupling", "program": "dft", "known_error": "We have no test on such magnets, and in our tests on 44 magnetic insulators of 3d metals HSE06 missed the measured gap by 0.7 eV on average."}, "notes": ["HSE06 with spin–orbit coupling isn't set up here for magnets.", "Spin–orbit coupling, which is left out, may change this gap.", "The remaining notes are on the crystal's structure and ground state.", "The ground state's two gaps alone don't show whether spin–orbit coupling has inverted the bands.", "r²SCAN can choose the wrong magnetic order, or give one to a crystal that really has none."], "caution": "Some of these results are doubtful; see the notes after them.", "values": {"band_gap_eV": 0.79, "gap_type": "direct", "valence_top_at": "Γ", "conduction_bottom_at": "Γ", "least_direct_gap_eV": 0.79, "band_gap_with_spin_orbit_eV": null, "sizes_of_the_largest_moments_within_atomic_spheres_μB": {"Pt": 0.3, "O": 0.11}}, "structure": {"cell": {"a": 6.06, "b": 9.278, "c": 11.522}, "sites": [["K", "4c", 0, 0.2825, 0.25], ["K", "8f", 0, 0.354, 0.5666], ["Pt", "4a", 0, 0, 0], ["Pt", "4c", 0, 0.9163, 0.25], ["O", "16h", 0.2094, 0.0878, 0.6139]], "relaxed_in": "r²SCAN", "starting_structure": "a measured one from the Crystallography Open Database"}, "ground_state": {"method": "r²SCAN", "program": "dft", "energy_above_hull_meV_per_atom": 0, "band_gap_eV": 0.06, "band_gap_with_spin_orbit_eV": 0.26, "magnetic_order": "ferromagnetic", "kind_of_order_is_decided_in_this_method": false}, "notes_on_the_results": {"notes": ["Both edges belong to the minority spin.", "HSE06 can hold up moments and open a false gap in a compound of a 4d or 5d metal that is really a metal, as many ruthenates and molybdates are.", "The remaining notes are on the crystal's structure and ground state.", "The magnetic order is undecided, since the lowest states are too close to rank with confidence."]}, "run_times": {"this_property": ["HSE06 single point (18 atoms, 32 k-points, spin-polarised): 52 s on 16 vCPUs (AMD EPYC).", "PBEsol+U single point, 2 runs (18 atoms, 12 k-points, spin-polarised): 7 to 13 s each on 4 vCPUs (AMD EPYC).", "PBEsol+U search for the lowest filling of the orbitals (18 atoms, 12 k-points, spin-polarised, light settings): 14 s on 4 vCPUs (AMD EPYC).", "HSE06 single point (18 atoms, 32 k-points, spin-polarised): 2.2 min on 16 vCPUs (AMD EPYC).", "HSE06 single point with band energies (18 atoms, 32 k-points, bands at 4 k-points, spin-polarised): 77 s on 16 vCPUs (AMD EPYC).", "Together these used 72 vCPU-minutes."]}}